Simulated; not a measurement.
{"formula": "KLiPuCl5", "space_group": "C2/c", "property": "magnetic ground state among collinear orders", "method": {"name": "r²SCAN+U (U = 1 eV on Pu)", "program": "dft", "known_error": "Our tests don't give its error for the magnetic order of a compound of Np or Pu, and it can choose the wrong order, or give one to a crystal that really has none."}, "notes": ["The moments are spins alone, and a site's is that within a sphere whose radius is about 0.4 of its atom's shortest bond.", "The values with spin–orbit coupling rest on a further run, with no atom moved and the spins started along c. All the others leave it out. A small change in an actinide's spin doesn't show that the coupling matters little.", "The moments on plutonium are the spins alone, without the orbital moment, which opposes the spin and is usually as large or larger. The real moments on plutonium, and their order, may be quite different, or they may vanish. With five 5f electrons plutonium's real moment is about 1 μB at most, and with six it is zero, so a larger spin here doesn't mean a larger real moment.", "With spin–orbit coupling a gap in r²SCAN+U is usually too narrow, so it needn't be nearer the real one than the gap without."], "caution": "Some of these results are doubtful; see the notes after them.", "structure": {"cell": {"a": 8.782, "b": 12.032, "c": 9.999, "beta": 112.89}, "sites": [["K", "4e", 0, 0.3568, 0.25], ["Li", "4e", 0, 0.6895, 0.25], ["Pu", "4a", 0, 0, 0], ["Cl", "4e", 0, 0.097, 0.25], ["Cl", "8f", 0.1223, 0.1991, 0.624], ["Cl", "8f", 0.183, 0.4326, 0.932]], "relaxed_in": "r²SCAN+U (U = 1 eV on Pu)", "starting_structure": "a calculated one from the Alexandria database"}, "values": {"magnetic_order": "ferromagnetic", "kind_of_order_is_decided_in_this_method": false, "net_moment_μB_per_formula_unit": 5.0, "magnetisation_T": 0.24, "site_moments_μB": {"Pu": 4.72}, "with_spin_orbit": {"sizes_of_spin_moments_μB": {"Pu": 4.56}, "net_spin_moment_μB_per_formula_unit": 4.86}, "without_it_on_the_same_k_points": {"sizes_of_spin_moments_μB": {"Pu": 4.72}, "net_spin_moment_μB_per_formula_unit": 5.0}, "list_of_orders": [{"order": "spins opposed in none of the Pu–Pu pairs at 5.00 Å and half at 7.45 Å", "energy_meV_per_magnetic_atom": -0.2}, {"order": "spins opposed in none of the Pu–Pu pairs at 5.00 Å and all at 7.45 Å", "energy_meV_per_magnetic_atom": -0.1}, {"order": "parallel spins", "energy_meV_per_magnetic_atom": 0}, {"order": "spins opposed in half of the Pu–Pu pairs at 5.00 Å and 1/4 at 7.45 Å", "energy_meV_per_magnetic_atom": 0.8}, {"order": "spins opposed in all of the Pu–Pu pairs at 5.00 Å and all at 7.45 Å", "energy_meV_per_magnetic_atom": 2.1}]}, "ground_state": {"method": "r²SCAN+U", "program": "dft", "energy_above_hull_meV_per_atom": 42}, "notes_on_the_results": {"notes": ["By their coarse meshes of k-points, the list's energies can be several meV off.", "The magnetic order is undecided, since the lowest states are too close to rank with confidence. One of them has opposed spins and no net moment, and the values are for another.", "This is the lowest state found from nine collinear starts. The list's distances and energies, per Pu, are from rougher runs with fewer k-points, on the structure relaxed from parallel spins. With the full k-points, and relaxed only where that promised a gain, the best other state (spins opposed in none of the pairs at 5.00 Å and all at 7.45 Å) lies within 0.1 meV per Pu of it. In the rougher runs, an opposed order at +2.1 meV per Pu has a gap in r²SCAN+U that is 0.06 eV wider than parallel spins'. The list leaves out further states, from +0.9 up.", "The electrons with a U may settle in several states, and this is the lowest that a search found in this cell."]}}